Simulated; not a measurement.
{"material": "amorphous SiO₂/largely crystalline HfO₂ with an oxide layer of 75% V and 25% Ca", "family": "dipole layers between amorphous silica and largely crystalline hafnia", "design": {"dopant": "Ca", "codopant": "V", "share": 75}, "added_cations_1e14_per_cm2": {"Ca": 1.81, "V": 5.44}, "method": "Learned potentials made this structure. NEP89 quenched the two films, and PET-MAD relaxed them, and then, with every mass set to 25 u, melted the middle of the stack at 5000 K, held it at 3200 K for 4.5 ps, cooled it to 1400 K in 9 ps and then to 100 K, and relaxed it. r²SCAN at 500 eV (PAW, Γ point, dipole correction) then relaxed it for up to 12 steps, towards 0.12 eV/Å. Atoms tagged 0 stayed where the potentials put them, and those tagged 2 moved as one body. The undoped stacks' and crystalline oxides' values were calculated beforehand in the DFT code, with the same PAW files. A threshold shift is the vacuum step of a blank, which is the same stack with a layer of HfO₂, less this stack's.", "check_against_measurements": "This method missed its check: for six elements, differences between mean shifts were 0.32 V off, where 0.25 was allowed and predicting no change gives 0.44. That supports a large change's direction, and not its size. The other quantities are unchecked. No measured shift was compared for Ca. No measured shift was compared for V.", "limits": "There is no silicon channel, gate metal or fixed charge, and the layer was put at the interface by hand. The potentials have no explicit long-range electrostatics. PET-MAD's energies favour large dipoles more than r²SCAN's do, so it probably exaggerates differences between layers. The slab's free faces can set its gap. The melt's height is fixed by an assumed volume for each oxide, which the added thickness mostly repeats.", "note": "This is one small glass. Its step scatters from glass to glass by 0.6 to 1.2 V, depending on the layer, so only the mean of many is a prediction. A state's shares are as the DFT code divides it among the atoms, and another division would give other shares.", "zero_of_the_shifts": "The blank only adds HfO₂ to HfO₂, which should shift nothing, yet its vacuum step lies 0.26 ± 0.05 V from that of the stack with no layer, for an unknown cause. So the zero of these shifts is unsure by about that much, and those from the blank were mostly more negative than the measured ones.", "threshold_shift_of_all_cells_V": {"mean": -0.392, "standard_error": 0.072, "cells": 125, "mean_from_the_stack_with_no_layer": -0.116}, "r2SCAN": {"vacuum_step_hafnia_less_silica_eV": -1.876, "slab_gap_eV": 2.723, "highest_filled_state_shares": {"Si": 0.0, "O": 0.96, "Hf": 0.02, "V": 0.02, "Ca": 0.0}, "lowest_empty_state_shares": {"Si": 0.0, "O": 0.24, "Hf": 0.03, "V": 0.72, "Ca": 0.0}, "threshold_shift_V": 0.396, "largest_force_left_eV_per_angstrom": 0.073, "dopants": {"Ca": {"effective_coordination_number": 5.78, "oxygen_bond_angstrom": 2.412, "share_of_its_oxygens_on_Si": 0.0, "share_of_its_oxygens_on_Hf": 0.58}, "V": {"effective_coordination_number": 3.74, "oxygen_bond_angstrom": 1.709, "share_of_its_oxygens_on_Si": 0.18, "share_of_its_oxygens_on_Hf": 0.5}}, "Si_O_Si_bridges": 46, "oxygens_on_one_Si": 4, "O_O_bonds": 0}, "structure_from_the_learned_potentials": {"cell_angstrom": [10.5, 10.5, 30.0], "elements": "Si O Si O O O O O O Si O O Si O O O Si O O O Si O O O Si O O O O O Si O Si Si Si Si Si Si O O O O O Si Si O O O Si O O Si O Si Si O O Si O Si O O O O Si O O O O O Si O O Hf O O O O O O O O Hf Hf O Hf O O Hf O O O O O O O O O Hf Hf Hf Hf Hf Hf Hf O Hf O O O O O Hf Hf Hf Hf O O O Hf O O O Hf O O O Hf O O O O O Hf Hf O O O O Hf O Hf O O O O O O O O O O O V V V O O O Ca O O V Ca O O O V V", "tags": "0010100110000100011111110000010100001110001101101101011001100100011011102112212211121121212121122212121112211112112122112222112222121221121212211111111111111111111111111", "positions_angstrom": [[4.132, 8.754, 6.115], [2.688, 8.373, 5.413], [10.057, 9.381, 11.852], [7.721, 10.191, 6.476], [8.827, 8.455, 12.437], [3.812, 10.216, 6.723], [1.936, 1.716, 6.233], [4.097, 2.653, 10.402], [3.984, 9.364, 12.467], [5.612, 3.394, 6.827], [0.353, 2.418, 8.323], [10.269, 0.332, 6.829], [8.254, 7.881, 8.65], [9.316, 2.79, 10.517], [8.756, 3.938, 8.085], [3.432, 5.638, 8.533], [9.342, 2.672, 8.917], [2.161, 0.9, 10.962], [2.8, 5.121, 14.69], [6.459, 2.888, 11.141], [4.286, 8.921, 10.915], [5.455, 5.144, 10.424], [8.13, 1.912, 12.774], [1.45, 6.123, 10.098], [0.407, 1.832, 6.785], [3.043, 1.366, 8.503], [9.001, 9.326, 8.633], [4.945, 4.82, 6.404], [0.233, 7.231, 5.734], [0.342, 8.335, 10.882], [9.237, 6.753, 6.173], [3.191, 8.033, 10.094], [8.638, 3.799, 6.458], [2.546, 6.866, 9.158], [3.883, 5.871, 6.978], [1.753, 7.31, 6.26], [0.721, 6.808, 11.371], [6.532, 2.277, 12.658], [4.454, 10.374, 10.16], [9.83, 2.774, 5.958], [2.514, 5.866, 6.083], [5.71, 3.415, 8.431], [0.343, 1.978, 12.532], [1.532, 0.851, 12.475], [7.04, 8.724, 6.257], [6.175, 3.313, 13.868], [0.664, 3.377, 15.359], [8.46, 1.379, 8.439], [5.424, 3.552, 10.059], [9.409, 0.221, 11.193], [4.424, 7.41, 7.003], [8.446, 7.046, 11.669], [5.634, 8.903, 5.453], [5.643, 6.312, 11.561], [9.408, 1.756, 11.774], [9.16, 6.843, 7.796], [8.917, 5.226, 5.745], [3.461, 1.194, 10.038], [9.778, 6.113, 11.703], [3.354, 1.25, 6.934], [6.888, 8.104, 7.779], [1.67, 6.794, 12.671], [7.098, 3.296, 6.162], [4.581, 2.198, 6.423], [8.854, 0.055, 7.589], [2.816, 0.997, 13.46], [5.491, 1.018, 12.864], [1.863, 7.658, 7.88], [8.056, 7.35, 10.122], [4.502, 6.016, 12.656], [4.228, 0.151, 13.462], [8.114, 7.74, 5.51], [9.141, 1.525, 24.533], [6.64, 1.709, 18.523], [2.08, 4.711, 17.241], [6.332, 1.523, 24.583], [9.142, 5.028, 24.53], [8.045, 8.446, 20.852], [1.402, 3.274, 22.771], [3.897, 8.524, 24.534], [5.314, 1.395, 20.275], [5.875, 8.554, 16.983], [1.599, 8.564, 18.907], [10.436, 10.272, 24.159], [5.481, 4.912, 16.153], [4.24, 3.197, 20.502], [3.892, 1.53, 24.529], [5.296, 5.034, 20.824], [7.769, 1.525, 23.06], [10.436, 10.45, 18.581], [3.933, 6.773, 22.574], [8.536, 8.623, 17.321], [9.148, 8.526, 24.533], [8.041, 6.672, 18.845], [7.997, 5.036, 20.909], [3.889, 5.028, 24.534], [6.331, 5.023, 24.584], [3.927, 3.281, 22.574], [6.645, 5.009, 19.342], [5.186, 6.774, 24.16], [6.812, 8.354, 18.829], [2.521, 5.026, 23.058], [9.346, 3.232, 20.439], [9.397, 6.719, 20.497], [4.099, 6.796, 20.43], [6.652, 3.275, 22.77], [10.439, 6.774, 24.155], [7.991, 3.422, 18.828], [5.272, 8.704, 20.15], [8.041, 1.572, 20.885], [0.015, 1.461, 20.619], [9.178, 3.273, 22.576], [1.505, 4.92, 19.295], [1.476, 1.613, 19.206], [7.769, 5.025, 23.059], [4.054, 10.312, 20.482], [9.181, 10.273, 22.576], [1.082, 5.025, 24.581], [2.631, 6.762, 18.941], [9.149, 10.32, 20.426], [1.082, 1.524, 24.587], [6.338, 8.526, 24.585], [6.655, 10.274, 22.767], [5.181, 3.275, 24.157], [2.791, 5.133, 20.917], [5.471, 3.435, 18.856], [6.657, 6.776, 22.773], [5.189, 10.273, 24.158], [1.405, 10.275, 22.771], [3.932, 10.271, 22.576], [0.03, 8.473, 20.213], [9.182, 6.776, 22.573], [2.712, 3.245, 19.255], [2.524, 8.526, 23.06], [2.518, 1.525, 23.06], [2.808, 1.517, 20.978], [1.809, 1.959, 17.173], [1.408, 6.776, 22.765], [8.442, 1.323, 17.232], [10.432, 3.273, 24.16], [9.334, 5.928, 16.303], [7.774, 8.525, 23.061], [1.088, 8.523, 24.582], [2.806, 8.478, 20.883], [5.511, 7.85, 10.982], [5.032, 0.373, 17.853], [4.563, 10.257, 15.011], [5.445, 6.588, 18.799], [0.742, 9.957, 12.816], [6.315, 2.404, 16.567], [7.551, 10.289, 19.073], [10.456, 6.24, 18.742], [3.777, 2.856, 15.518], [9.306, 10.326, 17.173], [4.613, 9.67, 16.7], [3.097, 6.39, 13.696], [7.14, 6.279, 12.235], [0.051, 4.967, 20.808], [10.141, 10.39, 15.844], [9.355, 3.443, 16.786], [3.262, 8.835, 17.243], [0.588, 7.998, 17.14], [2.084, 3.32, 16.175], [3.738, 6.395, 16.725], [3.537, 7.561, 14.754], [0.158, 3.3, 18.819], [2.518, 10.34, 19.134], [5.414, 3.393, 15.512], [9.638, 7.104, 17.379]]}, "structure_after_r2SCAN": {"cell_angstrom": [10.5, 10.5, 30.0], "elements": "Si O Si O O O O O O Si O O Si O O O Si O O O Si O O O Si O O O O O Si O Si Si Si Si Si Si O O O O O Si Si O O O Si O O Si O Si Si O O Si O Si O O O O Si O O O O O Si O O Hf O O O O O O O O Hf Hf O Hf O O Hf O O O O O O O O O Hf Hf Hf Hf Hf Hf Hf O Hf O O O O O Hf Hf Hf Hf O O O Hf O O O Hf O O O Hf O O O O O Hf Hf O O O O Hf O Hf O O O O O O O O O O O V V V O O O Ca O O V Ca O O O V V", "tags": "0010100110000100011111110000010100001110001101101101011001100100011011102112212211121121212121122212121112211112112122112222112222121221121212211111111111111111111111111", "positions_angstrom": [[4.132, 8.754, 6.115], [2.688, 8.373, 5.413], [10.107, 9.326, 11.815], [7.721, 10.191, 6.476], [8.889, 8.415, 12.449], [3.812, 10.216, 6.723], [1.936, 1.716, 6.233], [4.137, 2.642, 10.416], [4.062, 9.364, 12.393], [5.612, 3.394, 6.827], [0.353, 2.418, 8.323], [10.269, 0.332, 6.829], [8.254, 7.881, 8.65], [9.36, 2.764, 10.517], [8.756, 3.938, 8.085], [3.432, 5.638, 8.533], [9.342, 2.672, 8.917], [2.205, 0.863, 10.929], [3.011, 5.034, 14.508], [6.546, 2.865, 11.04], [4.329, 8.927, 10.834], [5.514, 5.134, 10.384], [8.171, 1.832, 12.72], [1.455, 6.075, 10.067], [0.407, 1.832, 6.785], [3.043, 1.366, 8.503], [9.001, 9.326, 8.633], [4.945, 4.82, 6.404], [0.233, 7.231, 5.734], [0.333, 8.262, 10.825], [9.237, 6.753, 6.173], [3.184, 8.027, 10.101], [8.638, 3.799, 6.458], [2.546, 6.866, 9.158], [3.883, 5.871, 6.978], [1.753, 7.31, 6.26], [0.679, 6.732, 11.315], [6.604, 2.263, 12.549], [4.497, 10.374, 10.085], [9.83, 2.774, 5.958], [2.514, 5.866, 6.083], [5.71, 3.415, 8.431], [0.38, 1.907, 12.51], [1.577, 0.798, 12.432], [7.04, 8.724, 6.257], [6.275, 3.352, 13.716], [0.833, 3.474, 14.905], [8.46, 1.379, 8.439], [5.454, 3.543, 10.033], [9.464, 0.164, 11.153], [4.424, 7.41, 7.003], [8.45, 7.032, 11.664], [5.634, 8.903, 5.453], [5.679, 6.355, 11.45], [9.459, 1.694, 11.734], [9.16, 6.843, 7.796], [8.917, 5.226, 5.745], [3.5, 1.192, 10.015], [9.741, 6.043, 11.662], [3.354, 1.25, 6.934], [6.888, 8.104, 7.779], [1.589, 6.7, 12.647], [7.098, 3.296, 6.162], [4.581, 2.198, 6.423], [8.854, 0.055, 7.589], [2.862, 0.975, 13.41], [5.53, 1.045, 12.748], [1.863, 7.658, 7.88], [8.064, 7.35, 10.124], [4.459, 6.141, 12.474], [4.29, 0.171, 13.354], [8.114, 7.74, 5.51], [9.298, 1.553, 24.141], [6.88, 1.719, 18.325], [2.134, 4.756, 16.89], [6.489, 1.551, 24.192], [9.299, 5.055, 24.139], [8.194, 8.44, 20.467], [1.559, 3.302, 22.38], [4.054, 8.552, 24.142], [5.505, 1.448, 20.056], [6.099, 8.635, 16.668], [1.761, 8.586, 18.573], [10.593, 10.3, 23.768], [5.705, 4.849, 16.08], [4.388, 3.238, 20.136], [4.049, 1.558, 24.137], [5.461, 5.086, 20.432], [7.926, 1.553, 22.668], [10.617, 10.451, 18.207], [4.09, 6.801, 22.183], [8.734, 8.657, 16.97], [9.305, 8.554, 24.142], [8.222, 6.686, 18.452], [8.15, 5.066, 20.514], [4.046, 5.056, 24.143], [6.488, 5.051, 24.193], [4.084, 3.309, 22.182], [6.792, 5.036, 18.932], [5.343, 6.802, 23.768], [7.003, 8.369, 18.532], [2.678, 5.053, 22.666], [9.502, 3.282, 20.06], [9.551, 6.744, 20.117], [4.276, 6.838, 20.059], [6.809, 3.302, 22.379], [10.596, 6.802, 23.764], [8.175, 3.481, 18.43], [5.447, 8.702, 19.856], [8.184, 1.632, 20.439], [0.169, 1.494, 20.236], [9.335, 3.301, 22.185], [1.664, 4.95, 18.95], [1.634, 1.651, 18.811], [7.926, 5.053, 22.668], [4.249, 10.367, 20.044], [9.338, 10.301, 22.184], [1.24, 5.053, 24.19], [2.8, 6.756, 18.596], [9.366, 10.341, 20.04], [1.239, 1.551, 24.196], [6.495, 8.554, 24.194], [6.812, 10.301, 22.376], [5.338, 3.303, 23.766], [2.964, 5.129, 20.552], [5.664, 3.411, 18.554], [6.814, 6.804, 22.382], [5.346, 10.301, 23.766], [1.562, 10.303, 22.38], [4.089, 10.299, 22.185], [0.179, 8.531, 19.888], [9.339, 6.804, 22.182], [2.889, 3.277, 18.844], [2.681, 8.554, 22.668], [2.675, 1.553, 22.669], [2.966, 1.547, 20.577], [1.837, 2.043, 16.779], [1.565, 6.804, 22.374], [8.654, 1.352, 16.94], [10.589, 3.301, 23.768], [9.552, 5.96, 15.942], [7.931, 8.553, 22.669], [1.246, 8.551, 24.191], [2.959, 8.514, 20.485], [5.567, 7.872, 10.83], [5.146, 0.313, 17.818], [4.68, 10.295, 14.887], [5.609, 6.642, 18.425], [0.825, 9.881, 12.745], [6.432, 2.256, 16.34], [7.743, 10.287, 18.744], [10.662, 6.34, 18.402], [3.951, 2.823, 15.323], [9.495, 10.352, 16.79], [4.789, 9.692, 16.539], [3.087, 6.374, 13.547], [7.115, 6.318, 12.232], [0.211, 5.008, 20.453], [10.312, 10.472, 15.45], [9.605, 3.448, 16.444], [3.489, 8.768, 17.038], [0.788, 8.036, 16.758], [2.21, 3.407, 15.784], [3.936, 6.364, 16.489], [3.477, 7.554, 14.603], [0.318, 3.352, 18.479], [2.643, 10.375, 18.754], [5.574, 3.351, 15.37], [9.84, 7.154, 17.0]]}, "run_times": ["melt and quench of 2 cells with the learned potential PET-MAD, 64 runs (169 atoms): 3,159 to 12,857 s each on 4 vCPUs (AMD EPYC, Intel Xeon).", "r²SCAN relaxation, 128 runs (169 atoms): 112 to 1,063 s each on 16 vCPUs (AMD EPYC, Intel Xeon).", "HSE06 single point, 4 runs (169 atoms): 953 to 1,256 s each on 16 vCPUs (AMD EPYC, Intel Xeon)."]}